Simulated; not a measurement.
{"formula": "BaYBSe4", "space_group": "P2_1/m", "property": "dielectric response", "method": {"name": "r²SCAN perturbation theory for the field, and r²SCAN+rVV10 finite displacements for the vibrations, at 0 K", "program": "dft", "known_error": "In our tests against measurements, in r²SCAN, electronic permittivities of main-group and closed-shell compounds were typically 4% too high (65 crystals)."}, "notes": ["The indices and the reflectance, at normal incidence, hold well below the gap and above the vibrations, and the polarisability is by Clausius and Mossotti's relation. A single permittivity is a mean over directions, and the single index and the reflectance follow from the mean electronic permittivity. The principal indices are listed lowest first, and the birefringence is their spread.", "Tensors have x along a and y in the plane of a and b, and a Born tensor is that of the atom at its site's listed position, with a row for each direction of the field. An element's sites are numbered in the structure's order.", "The listed frequencies are harmonic, at Γ and transverse, with each degenerate set given once, and a negative one is imaginary. Stability away from Γ wasn't calculated.", "The remaining notes are on the crystal's structure and ground state.", "The gap in r²SCAN+rVV10 is typically 20 to 30% too narrow, by our tests."], "caution": "Some of these results are doubtful; see the notes after them.", "values": {"static_permittivity": null, "electronic_permittivity": 6.22, "ionic_permittivity": null, "refractive_index": 2.49, "principal_refractive_indices": [2.418, 2.515, 2.545], "birefringence": 0.127, "reflectance_below_the_gap": 0.183, "electronic_polarisability_Å3_per_formula_unit": 26.5, "static_permittivity_tensor": null, "electronic_permittivity_tensor": [[6.41, 0, -0.2], [0, 6.33, 0], [-0.2, 0, 5.92]], "born_charges_e": [{"site": "Ba", "mean": 3.02, "tensor": [[2.55, 0, -0.09], [0, 2.65, 0], [-0.23, 0, 3.86]]}, {"site": "Y", "mean": 3.62, "tensor": [[4.37, 0, -0.27], [0, 3.69, 0], [-0.01, 0, 2.79]]}, {"site": "B", "mean": 1.53, "tensor": [[1.76, 0, -0.1], [0, 1.33, 0], [-0.31, 0, 1.48]]}, {"site": "Se1", "mean": -2.17, "tensor": [[-2.58, 0, 0.38], [0, -1.62, 0], [0.47, 0, -2.31]]}, {"site": "Se2", "mean": -2.16, "tensor": [[-2.28, 0, -0.22], [0, -1.96, 0], [-0.25, 0, -2.24]]}, {"site": "Se3", "mean": -1.91, "tensor": [[-1.9, -0.16, 0.14], [-0.22, -2.04, -0.14], [0.17, -0.1, -1.79]]}], "infrared_active_frequencies_cm-1": [-60, 66, 70, 99, 109, 126, 131, 135, 142, 153, 156, 174, 205, 211, 234, 525, 567, 573], "permittivity_that_each_adds": null, "other_optical_frequencies_cm-1": [35, 54, 75, 83, 90, 91, 97, 111, 120, 120, 126, 149, 159, 166, 179, 194, 199, 235, 515, 567, 571], "highest_polar_longitudinal_frequency_cm-1": 584}, "structure": {"cell": {"a": 6.417, "b": 6.679, "c": 8.591, "beta": 108.42}, "sites": [["Ba", "2e", 0.2257, 0.25, 0.4299], ["Y", "2e", 0.2665, 0.25, 0.9454], ["B", "2e", 0.7088, 0.25, 0.8159], ["Se", "2e", 0.8938, 0.25, 0.6529], ["Se", "2e", 0.8988, 0.25, 0.061], ["Se", "4f", 0.4964, 0.5043, 0.2262]], "relaxed_in": "r²SCAN+rVV10", "starting_structure": "a calculated one from the Alexandria database"}, "ground_state": {"method": "r²SCAN+rVV10", "program": "dft", "energy_above_hull_meV_per_atom": 39, "magnetic_order": "none"}, "notes_on_the_results": {"notes": ["The static permittivity is too unsure to count as a result. A vibration at Γ is imaginary, at 60i cm⁻¹, so in r²SCAN+rVV10 the crystal would distort, unless zero-point motion or heat holds it. The ions' response holds only at a minimum. Moving the atoms along the vibration at 60i cm⁻¹ would lower the space group to P2_1. From the electrons and the real vibrations alone, the static permittivity would be 10.2 along b, and from 11.9 to 13.6 in the plane of a and c, with a mean of 11.9. That leaves out a polar vibration that came out imaginary or at zero, so a real crystal's value may be far higher for a field along that vibration's dipole.", "The lowest optical vibration's kinetic energy is 76% Se and 23% Y, and the highest one's 94% B.", "By site, the lowest vibration's kinetic energy is 63% Se2, 23% Y and 13% Se3.", "The structure's symmetry forbids piezoelectricity."]}, "run_times": {"this_property": ["r²SCAN+rVV10 finite-difference Γ-point phonons with their ground state (14 atoms, 48 k-points): 5.0 min on 16 vCPUs (Intel Xeon).", "r²SCAN DFPT permittivity and Born charges with their ground state (14 atoms, 48 k-points, further k-points of its own for the field's response): 2.0 min on 16 vCPUs (Intel Xeon).", "Together these used 1.9 vCPU-hours."]}}